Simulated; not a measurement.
{"formula": "Hf2Fe2Co5", "space_group": "Fmmm", "property": "orbital make-up of the electronic states", "method": {"name": "r²SCAN, with Löwdin's projections of the states", "program": "our DFT code", "known_error": "In our tests on 61 crystals, our DFT code and VASP agreed within 0.05 eV on a centre and 1 point on a share nine times in ten, but another choice of orbitals often changes a share by 10 to 60% of itself, and typically moves a centre by 0.1 eV, or by 0.3 for an early metal's d and 0.7 for a metal's p."}, "notes": ["Our DFT code projects the states on free atoms' orbitals, made orthogonal by Löwdin's method, and our own script averages over energy, so counts and shares are approximate.", "A shell's centre is the mean energy of the middle 80% of its filled states, over all its element's atoms, and its marks are the means around their 10% and 90% points. Its count includes its share of the bonds, so a formally empty shell has one too.", "Energies are from the Fermi level, and states are counted down to −12 eV, or −17 for Hf 5d. A shell may have gaps between its marks, so its centre is a mean and needn't be a level. Weight in a distant band can pull a mark far out, and the centre too.", "Densities of states are of both spins, and are converged to about 5%, except beside narrow peaks and in dips. Those at the Fermi level are averaged over about 0.1 eV, so beside a steep edge they take in its tail.", "The rest of the states lies in shells that aren't named, such as most elements' outer s, or in no orbital, as between the atoms. Most metals' empty p shells aren't projected on, so their neighbours' counts and shares take in part of that weight.", "These states are calculated without spin–orbit coupling, which would split Hf 5d.", "The remaining notes are on the crystal's structure and ground state.", "r²SCAN puts the magnetic metals Cr, Fe and Co too low in energy beside many of their compounds, so one that has been made can seem unstable, most of all where that element is among its competing phases.", "r²SCAN can give a metal moments that are too large, or that the real one lacks, and can choose the wrong order."], "values": {"filled_shells": {"Hf 5d": {"electrons_per_atom": 3.2, "centre_eV": -2.72, "lower_mark_eV": -5.1, "upper_mark_eV": -0.6}, "Fe 3d": {"electrons_per_atom": 6.8, "centre_eV": -2.85, "lower_mark_eV": -4.9, "upper_mark_eV": -1.1}, "Co 3d": {"electrons_per_atom": 7.8, "centre_eV": -2.6, "lower_mark_eV": -4.3, "upper_mark_eV": -1.0}}, "states_at_the_fermi_level_per_eV_per_atom": 0.67, "mean_states_per_eV_per_atom_in_ranges_from_the_fermi_level": {"−1.5 to 0 eV": 0.9, "−0.3 to 0 eV": 0.7, "0 to 0.3 eV": 0.74, "0 to 1.5 eV": 0.91}, "shares_at_the_fermi_level_percent": {"Co 3d": 54, "Hf 5d": 18, "Fe 3d": 15, "the rest": 12}, "states_at_the_fermi_level_per_eV_per_atom_of_its_element": {"Hf 5d": 0.55, "Fe 3d": 0.45, "Co 3d": 0.65}}, "structure": {"cell": {"a": 4.612, "b": 8.494, "c": 12.046}, "sites": [["Hf", "8i", 0, 0, 0.3627], ["Fe", "8e", 0.25, 0.25, 0], ["Co", "4a", 0, 0, 0], ["Co", "16m", 0, 0.168, 0.173]], "relaxed_in": "r²SCAN", "starting_structure": "a calculated one, made by putting other elements into a structure from the Materials Project or the Crystallography Open Database and relaxing it with the learned potential PET-OMat"}, "ground_state": {"method": "r²SCAN", "program": "our DFT code", "energy_above_hull_meV_per_atom": 93, "magnetic_order": "ferromagnetic"}, "notes_on_the_results": {"notes": ["Within 1.5 eV of the Fermi level the density of states, per eV and atom and averaged over about 0.1 eV, is highest (1.86) at the lower end of that range. Within 1.5 eV of the Fermi level it is lowest (0.62) at +0.10 eV.", "The remaining notes are on the crystal's structure and ground state.", "The crystal's relaxation began in space group C2/m with 9 atoms in the primitive cell, and ended within 0.03 Å of the higher symmetry of space group Fmmm."]}, "run_times": {"this_property": ["Our DFT code, r²SCAN single point with density of states (9 atoms, 9×9×9 k-mesh, 17×17×17 k-mesh for the density of states, spin-polarised): 1.9 min on 16 vCPUs (AMD EPYC)."]}}